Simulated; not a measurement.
{"formula": "Ca2Ag3GaSn4", "space_group": "P-4m2", "property": "Mössbauer parameters", "of": {"nucleus": "119Sn"}, "method": {"name": "r²SCAN", "program": "dft", "known_error": "In our tests its isomer shifts missed 27 measured ones by 0.12 mm/s on average, and its splittings were typically a quarter off, and too large for tin(II)."}, "notes": ["The parameters are for atoms at rest. Velocities are for the γ ray of 23.87 keV. The splitting has the sign of eQVzz, for the excited level's tabulated quadrupole moment Q of −132 mb (Stone, IAEA, INDC(NDS)-0833, 2021). A site's number counts its element's sites in the structure's order.", "The isomer shift is against CaSnO₃ or SnO₂, from the density at the nucleus by a straight line that is fitted to the measured shifts of 27 sites. How well it ranks similar crystals hasn't been tested.", "Spin–orbit coupling is left out, which can move the gradients at and beside Sn. In our tests it moved some heavy elements' by next to nothing, and Bi's in Bi₂Se₃ by over half.", "The remaining notes are on the crystal's structure and ground state.", "r²SCAN puts grey tin, the reference for Sn, about 0.1 eV per atom too far below white tin, the metal (against the real difference in Mehl et al., arXiv:2010.07168). So a metal's formation energy can be about 0.1 eV too high for each Sn atom, as our fit to measured intermetallics also finds, with a wide scatter. That changes its energy above the hull only where elemental Sn is a competing phase."], "structure": {"cell": {"a": 4.451, "c": 12.228}, "sites": [["Ca", "2g", 0, 0.5, 0.2494], ["Ag", "1a", 0, 0, 0], ["Ag", "2g", 0, 0.5, 0.6456], ["Ga", "1b", 0.5, 0.5, 0], ["Sn", "1c", 0.5, 0.5, 0.5], ["Sn", "1d", 0, 0, 0.5], ["Sn", "2g", 0, 0.5, 0.863]], "relaxed_in": "r²SCAN", "starting_structure": "a calculated one from the Alexandria database"}, "values": {"sites": {"Sn1": {"isomer_shift_mm_per_s": 2.18, "quadrupole_splitting_mm_per_s": 1.09, "Vzz_1e21_V_per_m2": -13.1, "asymmetry": 0, "Vzz_axis": "along c"}, "Sn2": {"isomer_shift_mm_per_s": 2.17, "quadrupole_splitting_mm_per_s": 1.19, "Vzz_1e21_V_per_m2": -14.4, "asymmetry": 0, "Vzz_axis": "along c"}, "Sn3": {"isomer_shift_mm_per_s": 1.82, "quadrupole_splitting_mm_per_s": -0.72, "Vzz_1e21_V_per_m2": 8.25, "asymmetry": 0.6, "Vzz_axis": "at right angles to c"}}, "mean_isomer_shift_mm_per_s": 2.0}, "ground_state": {"method": "r²SCAN", "program": "dft", "energy_above_hull_meV_per_atom": 48, "magnetic_order": "none"}, "notes_on_the_results": {"notes": ["By Löwdin's projections, Sn1's valence shell holds 1.55 s and 2.97 p electrons, of which the p orbital along the axis of Vzz holds 1.21 electrons, and the two across it 0.88 each on average; Sn2's valence shell holds 1.55 s and 2.98 p electrons, of which the p orbital along the axis of Vzz holds 1.23 electrons, and the two across it 0.88 each on average; Sn3's valence shell holds 1.38 s and 3.21 p electrons, of which the p orbital along the axis of Vzz holds 0.94 electrons, and the two across it 1.13 each on average. These counts move charge from anions to cations, so they compare only between sites with like neighbours, and to about 0.03 electron. In our tests such counts followed large changes of a gradient, but not always those of about 10%. In a few test crystals an s electron was worth about +3.6 mm/s of shift, and a p electron −0.4."]}, "run_times": {"this_property": ["r²SCAN single point with electric field gradients, 2 runs (10 atoms): 16 s (768 k-points) and 29 s (1,620 k-points) on 16 vCPUs (AMD EPYC).", "r²SCAN single point (10 atoms, 384 k-points): 38 s on 4 vCPUs (AMD EPYC).", "Together these used 15 vCPU-minutes."]}}